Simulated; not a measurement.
{"series": "F at the O vacancy of amorphous HfO₂ in a stack of amorphous HfO₂ on amorphous In₃GaZn₂O₈, by its depth at interface 1, amorphous In₃GaZn₂O₈ under amorphous HfO₂", "what_changes": "its depth, and with it the local bonds and strain, which differ from site to site", "about": "These values are gathered from the members' own records, and the series may have further members that aren't given here. A pair of members is compared in the methods that have both. The methods disagree on it if two put it in opposite orders, each by more than any stated margin, and it's otherwise too close to tell if one is within that margin. Signs are counted likewise. A percentage is null where the mean size is within the margin. Agreement between methods doesn't show that they're right.", "quantities": [{"quantity": "the binding energy against the free atoms or radicals, in eV, with the Fermi level at mid-gap in amorphous In₃GaZn₂O₈", "methods_and_checks": ["Plane-wave PAW DFT, with waves that fade out about a cutoff of 510 eV and end at 561, the one k-point (¼, ¼, ¼) and 0.01 eV of Gaussian smearing. The meta-GGA r²SCAN and the screened hybrid HSE06 each relaxed all the atoms, at a fixed lattice. The learned potential PET-MAD proposed the forms. Each defect is in its lowest held charge, and a group such as OH is whole unless a note says otherwise. A layer's band edges are calculated apart, in the same functional on a k-mesh, and lined up by the potential at its inner atoms. They are the bulk material's, and lack a thin layer's confinement, though a monolayer's are those of the lone sheet. A crystal's have r²SCAN's shift from spin–orbit coupling, which nothing else has, and a glass's lie in the tails of its bands. Against 10 measured activation energies of H₂'s reaction with dangling bonds and of the H's loss, with zero-point terms, HSE06 was 0.35 eV off on average (16% of their size). That missed our marks, but beat predicting no change between like cases. The others' mean misses were: HISS 0.36 eV (17%), r²SCAN 0.39 eV (18%). At the Si and Ge of a channel, its barriers counted from H₂ in the gas were on average 0.33 eV too low (21%), and its energies to free an H atom 0.48 eV too high (18%). Some of the measured barriers count from H₂ dissolved in the oxide, which could move that first error by 0.1 eV (6%) either way. Those are all in Si, SiGe, SiC or SiO₂, and no other material's, passivant's or step's energy was checked. r²SCAN's anharmonic X–H stretches were on average 2.6% from 12 measured ones, some of them on free surfaces. That failed our check, as it did no better between like cases than predicting no change. Against 10 measured levels of dangling bonds at Si and SiC under SiO₂, HSE06 was 0.58 eV off on average (28% of the gap). That failed our check, as it did no better between like cases than predicting no change. On Si its +1/0 levels were on average 0.31 eV too low (28%), and its 0/−1 levels 0.13 eV too high (12%). On SiC those of a C adatom over a second-layer C, which may not be the measured centre, were 2.01 eV too high (62%). Against 46 measured levels of main-group defects in bulk crystals, placed in the middle of such stacks' channels, HSE06 gave a value for 43, and was 0.13 eV off on average (7% of the gap). That missed our marks, but beat predicting no change between like cases. Against 24 measured levels of transition metals placed likewise, HSE06 was 0.18 eV off on average (13% of the gap). That passed our check. Against 9 measured levels in insulators, which are less surely assigned, HSE06 gave a value for 7, and was 0.54 eV off on average (8% of the insulator's calculated gap), mostly too low. That missed our marks, but beat predicting no change between like cases. Against 36 measured valence offsets at insulators, HSE06 was 0.73 eV off on average (36% of their size), mostly too low. That missed our marks, but beat predicting no change between like cases. HSE06's isotropic hyperfine couplings were a median of 22% from 9 measured ones. That missed our marks, but beat predicting no change between like cases."], "members": [{"member": "at a depth of 0.1 Å (O113, which was bonded to two Hf and one Zn)", "note": "At mid-gap HSE06 has the charge +2 when bare, and +1 with the passivant. ", "HSE06": 3.29, "HISS": 3.33, "r²SCAN": 3.99}, {"member": "at a depth of 0.8 Å (O210, which was bonded to three Hf)", "note": "At mid-gap HSE06 has the charge +2 when bare, and +1 with the passivant. Bare: In HSE06's charge +2 every held start rebonded, so that the defect left the site at which it was made, or spread into the glass. A level to a charge that stayed includes that rearrangement, which needn't be undone when the carrier returns.", "HSE06": 3.37, "HISS": 3.53, "r²SCAN": 3.98}, {"member": "at a depth of 2.0 Å (O193, which was bonded to three Hf and one Zn)", "note": "At mid-gap HSE06 has the charge +2 when bare, and +1 with the passivant.", "HSE06": 3.31, "HISS": 3.34, "r²SCAN": 4.04}, {"member": "at a depth of 5.1 Å (O221, which was bonded to two Hf)", "note": "At mid-gap HSE06 has the charge +2 when bare, and +1 with the passivant. Bare: In HSE06's charge +2 every held start rebonded, so that the defect left the site at which it was made, or spread into the glass.", "HSE06": 4.27, "HISS": 4.43, "r²SCAN": 4.88}], "agreement": {"margin": 0.05, "all methods": {"on_each_member's_sign": {"agree": 4, "disagree": 0}, "on_each_pair's_order": {"agree": 3, "disagree": 1, "too_close_to_tell": 2}}, "HISS against HSE06": {"on_each_member's_sign": {"agree": 4, "disagree": 0}, "on_each_pair's_order": {"agree": 5, "disagree": 0, "too_close_to_tell": 1}, "mean_difference": 0.0975, "mean_absolute_difference_as_percent_of_the_mean_size": 2.7, "mean_absolute_difference_in_changes_between_members_as_percent_of_their_mean_size": 17.0}, "r²SCAN against HSE06": {"on_each_member's_sign": {"agree": 4, "disagree": 0}, "on_each_pair's_order": {"agree": 3, "disagree": 1, "too_close_to_tell": 2}, "mean_difference": 0.663, "mean_absolute_difference_as_percent_of_the_mean_size": 18.6, "mean_absolute_difference_in_changes_between_members_as_percent_of_their_mean_size": 15.0}}}, {"quantity": "the energy that passivation takes up, in eV, with atoms exchanged with their elements and the Fermi level at mid-gap in amorphous In₃GaZn₂O₈", "methods_and_checks": ["Plane-wave PAW DFT, with waves that fade out about a cutoff of 510 eV and end at 561, the one k-point (¼, ¼, ¼) and 0.01 eV of Gaussian smearing. The meta-GGA r²SCAN and the screened hybrid HSE06 each relaxed all the atoms, at a fixed lattice. The learned potential PET-MAD proposed the forms. Each defect is in its lowest held charge, and a group such as OH is whole unless a note says otherwise. A layer's band edges are calculated apart, in the same functional on a k-mesh, and lined up by the potential at its inner atoms. They are the bulk material's, and lack a thin layer's confinement, though a monolayer's are those of the lone sheet. A crystal's have r²SCAN's shift from spin–orbit coupling, which nothing else has, and a glass's lie in the tails of its bands. Against 10 measured activation energies of H₂'s reaction with dangling bonds and of the H's loss, with zero-point terms, HSE06 was 0.35 eV off on average (16% of their size). That missed our marks, but beat predicting no change between like cases. The others' mean misses were: HISS 0.36 eV (17%), r²SCAN 0.39 eV (18%). At the Si and Ge of a channel, its barriers counted from H₂ in the gas were on average 0.33 eV too low (21%), and its energies to free an H atom 0.48 eV too high (18%). Some of the measured barriers count from H₂ dissolved in the oxide, which could move that first error by 0.1 eV (6%) either way. Those are all in Si, SiGe, SiC or SiO₂, and no other material's, passivant's or step's energy was checked. r²SCAN's anharmonic X–H stretches were on average 2.6% from 12 measured ones, some of them on free surfaces. That failed our check, as it did no better between like cases than predicting no change. Against 10 measured levels of dangling bonds at Si and SiC under SiO₂, HSE06 was 0.58 eV off on average (28% of the gap). That failed our check, as it did no better between like cases than predicting no change. On Si its +1/0 levels were on average 0.31 eV too low (28%), and its 0/−1 levels 0.13 eV too high (12%). On SiC those of a C adatom over a second-layer C, which may not be the measured centre, were 2.01 eV too high (62%). Against 46 measured levels of main-group defects in bulk crystals, placed in the middle of such stacks' channels, HSE06 gave a value for 43, and was 0.13 eV off on average (7% of the gap). That missed our marks, but beat predicting no change between like cases. Against 24 measured levels of transition metals placed likewise, HSE06 was 0.18 eV off on average (13% of the gap). That passed our check. Against 9 measured levels in insulators, which are less surely assigned, HSE06 gave a value for 7, and was 0.54 eV off on average (8% of the insulator's calculated gap), mostly too low. That missed our marks, but beat predicting no change between like cases. Against 36 measured valence offsets at insulators, HSE06 was 0.73 eV off on average (36% of their size), mostly too low. That missed our marks, but beat predicting no change between like cases. HSE06's isotropic hyperfine couplings were a median of 22% from 9 measured ones. That missed our marks, but beat predicting no change between like cases."], "members": [{"member": "at a depth of 0.1 Å (O113, which was bonded to two Hf and one Zn)", "note": "At mid-gap HSE06 has the charge +2 when bare, and +1 with the passivant. ", "HSE06": -2.51, "HISS": -2.68, "r²SCAN": -3.13}, {"member": "at a depth of 0.8 Å (O210, which was bonded to three Hf)", "note": "At mid-gap HSE06 has the charge +2 when bare, and +1 with the passivant. Bare: In HSE06's charge +2 every held start rebonded, so that the defect left the site at which it was made, or spread into the glass. A level to a charge that stayed includes that rearrangement, which needn't be undone when the carrier returns.", "HSE06": -2.6, "HISS": -2.88, "r²SCAN": -3.13}, {"member": "at a depth of 2.0 Å (O193, which was bonded to three Hf and one Zn)", "note": "At mid-gap HSE06 has the charge +2 when bare, and +1 with the passivant.", "HSE06": -2.53, "HISS": -2.69, "r²SCAN": -3.18}, {"member": "at a depth of 5.1 Å (O221, which was bonded to two Hf)", "note": "At mid-gap HSE06 has the charge +2 when bare, and +1 with the passivant. Bare: In HSE06's charge +2 every held start rebonded, so that the defect left the site at which it was made, or spread into the glass.", "HSE06": -3.49, "HISS": -3.78, "r²SCAN": -4.03}], "agreement": {"margin": 0.05, "all methods": {"on_each_member's_sign": {"agree": 4, "disagree": 0}, "on_each_pair's_order": {"agree": 3, "disagree": 0, "too_close_to_tell": 3}}, "HISS against HSE06": {"on_each_member's_sign": {"agree": 4, "disagree": 0}, "on_each_pair's_order": {"agree": 5, "disagree": 0, "too_close_to_tell": 1}, "mean_difference": -0.225, "mean_absolute_difference_as_percent_of_the_mean_size": 8.1, "mean_absolute_difference_in_changes_between_members_as_percent_of_their_mean_size": 16.6}, "r²SCAN against HSE06": {"on_each_member's_sign": {"agree": 4, "disagree": 0}, "on_each_pair's_order": {"agree": 3, "disagree": 0, "too_close_to_tell": 3}, "mean_difference": -0.585, "mean_absolute_difference_as_percent_of_the_mean_size": 21.0, "mean_absolute_difference_in_changes_between_members_as_percent_of_their_mean_size": 14.6}}}]}